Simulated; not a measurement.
{"formula": "K2Nd2PaSe6", "space_group": "C2/m", "property": "magnetic ground state among collinear orders", "method": {"name": "r²SCAN+rVV10", "program": "our DFT code", "known_error": "On compounds of Ce, Yb and the actinides in our tests, it told rightly whether a magnet has a net moment or is an antiferromagnet in 29 of 41, and gave moments to 30 of 43 that have no magnetic order. Its competing phases and elements may have used any of our builds. Put on one zero, their energies agreed within 0.13 meV per atom in nine of ten, but about one magnetic run in fifty ended in another state."}, "notes": ["The moments are spins alone, and a site's is that within a sphere whose radius is about 0.4 of its atom's shortest bond.", "The values with spin–orbit coupling rest on a further run, with no atom moved and the spins started along c. All the others leave it out. That run, and the one without it on the same k-points, are VASP's in r²SCAN, since our DFT code can't add it with our PAW files that hold 4f electrons in the core. VASP's hold them there too.", "Few compounds of Pa have been made, so a missing competing phase is likelier than usual.", "Nd is calculated as trivalent, with its 4f electrons held in the core, so their moment and levels are left out. Its PAW file is pslibrary's, regenerated with an added f projector that was set by agreement with VASP.", "A partly filled 5f shell has several states in r²SCAN, and a calculation can end in one that is up to 0.1 eV per atom above the lowest, with another gap and another ranking of the magnetic orders.", "The moments on protactinium are the spins alone, without the orbital moment, which opposes the spin and is usually as large or larger. The real moments on protactinium, and their order, may be quite different, or they may vanish.", "r²SCAN puts the filled 5f levels of protactinium too high and the empty ones too low, so the real gap may be much wider than r²SCAN's.", "The ground state's values with spin–orbit coupling are our DFT code's without it, plus the changes that VASP finds in r²SCAN, since our DFT code can't add it with our PAW files that hold 4f electrons in the core."], "caution": "Some of these results are doubtful; see the notes after them.", "structure": {"cell": {"a": 7.398, "b": 12.747, "c": 8.037, "beta": 108.1}, "sites": [["K", "4g", 0, 0.1692, 0], ["Nd", "4h", 0, 0.334, 0.5], ["Pa", "2c", 0, 0, 0.5], ["Se", "4i", 0.2515, 0, 0.2913], ["Se", "8j", 0.2323, 0.1624, 0.7091]], "relaxed_in": "r²SCAN+rVV10", "starting_structure": "a calculated one from the Alexandria database"}, "values": {"magnetic_order_without_4f_moments": "ferromagnetic", "kind_of_order_is_decided_in_this_method": false, "net_moment_without_4f_moments_μB_per_formula_unit": 1.0, "magnetisation_without_4f_moments_T": 0.032, "site_moments_without_4f_moments_μB": {"Pa": 0.96}, "with_spin_orbit": {"sizes_of_spin_moments_without_4f_moments_μB": {"Pa": 0.93}, "net_spin_moment_without_4f_moments_μB_per_formula_unit": 0.95}, "without_it_on_the_same_k_points": {"sizes_of_spin_moments_without_4f_moments_μB": {"Pa": 0.97}, "net_spin_moment_without_4f_moments_μB_per_formula_unit": 1.0}, "list_of_orders": [{"order": "parallel spins", "energy_meV_per_magnetic_atom": 0}, {"order": "spins opposed in none of the Pa–Pa pairs at 7.37 Å and all at 8.04 Å", "energy_meV_per_magnetic_atom": 0.0}, {"order": "spins opposed in half of the Pa–Pa pairs at 7.37 Å and none at 8.04 Å", "energy_meV_per_magnetic_atom": 1.9}, {"order": "spins opposed in half of the Pa–Pa pairs at 7.37 Å and all at 8.04 Å", "energy_meV_per_magnetic_atom": 1.9}, {"order": "spins opposed in all of the Pa–Pa pairs at 7.37 Å and none at 8.04 Å", "energy_meV_per_magnetic_atom": 2.1}]}, "ground_state": {"method": "r²SCAN+rVV10", "program": "our DFT code", "energy_above_hull_meV_per_atom": 23}, "notes_on_the_results": {"notes": ["By their coarse meshes of k-points, the list's energies can be several meV off.", "The magnetic order is undecided, since the lowest states are too close to rank with confidence. One of them has opposed spins and no net moment, and the values are for another.", "This is the lowest state found from seven collinear starts. The list's distances and energies, per Pa, are from rougher runs with fewer k-points, on the structure relaxed from parallel spins. With the full k-points, and relaxed only where that promised a gain, the best other state lies within 0.1 meV per Pa of it. In the rougher runs, an opposed order at +2.2 meV per Pa has a gap in r²SCAN+rVV10 that is 0.06 eV wider than parallel spins'. The list leaves out further states, from +2.2 up."]}}